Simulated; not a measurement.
{"formula": "CaAs2S4", "space_group": "P1", "property": "relaxed structure and formation energy", "method": {"name": "r²SCAN+rVV10", "program": "dft"}, "notes": ["A learned potential took the relaxation's first steps, and DFT finished it. No distortion of lower symmetry was looked for, except any that an order of spins or orbitals brings, so the crystal may be unstable against one.", "The hull is built from a list of measured and predicted phases of these elements, in the same method. Most of those were relaxed by a learned potential and then loosely by DFT, which in a few left the potential's cell as it was.", "A label such as As1 counts that element's sites, in the structure's order.", "The formation energy is relative to fcc Ca, grey As and orthorhombic S₈.", "Our list of phases has no other structure of this formula, so none was compared.", "The gap in r²SCAN+rVV10 is typically 20 to 30% too narrow, by our tests."], "values": {"formation_energy_eV_per_atom": -0.756, "energy_above_hull_meV_per_atom": 77, "cohesive_energy_eV_per_atom": 3.7, "band_gap_eV": 1.44, "gap_is_direct": false, "least_direct_gap_eV": 1.49, "density_g_per_cm3": 3.21, "volume_Å3_per_atom": 23.52, "magnetic_order": "none", "dimensions_of_bonding": 3, "is_polar": true, "nearest_neighbours_Å": {"As–S": 2.16, "Ca–S": 2.8}, "neighbours": {"Ca": "7 S at 2.80 to 3.10 Å and 1 As at 3.21 Å [1 more As at 3.72 Å]", "As1": "3 S (1 at 2.16, 1 at 2.35 and 1 at 2.45 Å) and 1 Ca at 3.21 Å", "As2": "3 S (1 at 2.23, 1 at 2.27 and 1 at 2.34 Å) [AsS₃ trigonal pyramid]", "S1 and S2": "1 As at 2.16 to 2.23 Å and 2 Ca at 2.80 to 3.10 Å", "S3": "2 As at 2.27 and 2.35 Å (100° apart) and 1 Ca at 3.06 Å", "S4": "2 As at 2.34 and 2.45 Å (100° apart) and 2 Ca at 2.88 and 2.94 Å"}, "lowest_mixture_of_other_formulas": [{"formula": "As2S3", "space_group": "P2_1/c", "share_of_atoms": 0.714, "formation_energy_eV_per_atom": -0.172, "structure_is_from": "the Materials Project"}, {"formula": "CaS", "space_group": "Fm-3m", "share_of_atoms": 0.286, "formation_energy_eV_per_atom": -2.485, "structure_is_from": "the Materials Project"}], "energy_above_that_mixture_meV_per_atom": 77}, "structure": {"cell": {"a": 5.497, "b": 5.642, "c": 5.742, "alpha": 103.72, "beta": 107.04, "gamma": 91.25}, "sites": [["Ca", "1a", 0, 0, 0], ["As", "1a", 0.2275, 0.7159, 0.5678], ["As", "1a", 0.5769, 0.5596, 0.1315], ["S", "1a", 0.1615, 0.0894, 0.5517], ["S", "1a", 0.5259, 0.9359, 0.0791], ["S", "1a", 0.638, 0.6235, 0.5507], ["S", "1a", 0.9973, 0.5243, 0.1238]], "relaxed_in": "r²SCAN+rVV10", "before_relaxation": {"source": "a calculated one from the Alexandria database", "space_group": "P1", "cell": {"a": 5.594, "b": 5.761, "c": 5.899, "alpha": 103.49, "beta": 107.78, "gamma": 91.2}, "sites": [["Ca", "1a", 0, 0, 0], ["As", "1a", 0.2378, 0.7176, 0.552], ["As", "1a", 0.5774, 0.5493, 0.1132], ["S", "1a", 0.163, 0.0842, 0.5289], ["S", "1a", 0.5113, 0.9144, 0.0301], ["S", "1a", 0.6468, 0.6382, 0.5274], ["S", "1a", 0.9881, 0.5192, 0.0976]]}}, "notes_on_the_results": {"notes": ["Through its 7 S, Ca shares edges with 2 As, and corners with 6 Ca and 6 As. Through its 3 S, each As shares an edge with 1 Ca, and corners with 3 Ca and 2 As (As–S–As 100°).", "No moments survive from a start with parallel spins.", "The band gap is indirect, from a point near k = (0.41, 0.5, −0.41) to a point near k = (0.42, 0.45, −0.2). At their nearest, the two edges' k-points lie 0.24 Å⁻¹ apart. The least direct gap lies at a point near k = (0.41, 0.47, −0.2). Here k is in the reciprocal axes of the conventional cell."], "on_the_method": {"known_error": "On compounds with a large volume per atom in our tests, it missed measured formation enthalpies by 0.06 eV per atom and volumes by 1.7% on average. Its competing phases and elements may have used any of our builds. Put on one zero, their energies agreed within 0.13 meV per atom in nine of ten, but about one magnetic run in fifty ended in another state."}}, "run_times": {"relaxation_and_ground_state": ["The learned potential PET-MAD, first guess at the structure, which DFT may not use (7 atoms): 14 s on 4 vCPUs (AMD EPYC).", "r²SCAN+rVV10 single point (7 atoms, 60 k-points, spin-polarised): 17 s on 4 vCPUs (AMD EPYC).", "r²SCAN+rVV10 single point (7 atoms, 245 k-points): 9 s on 16 vCPUs (AMD EPYC).", "r²SCAN+rVV10 relaxation (7 atoms, 60 k-points, 9 steps): 10 s on 16 vCPUs (AMD EPYC).", "r²SCAN+rVV10 single point with band energies, 2 runs (7 atoms, 60 k-points): 8 s (bands at 204 k-points) and 8 s (bands at 97 k-points) on 16 vCPUs (AMD EPYC).", "r²SCAN+rVV10 single point with band energies, 2 runs (7 atoms, 60 k-points): 12 s (bands at 30 k-points) and 15 s (bands at 59 k-points) on 4 vCPUs (AMD EPYC).", "Together these used 13 vCPU-minutes."]}}